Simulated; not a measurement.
{"material": "Im-3m Mo(111) on Pm-3m PrB₆(111)", "family": "joints between two conductors", "design": {"substrate": "PrB6", "film": "Mo", "fit": 1}, "method": "One abrupt interface between two stoichiometric slabs in vacuum, at 0 K, with the film strained to the substrate. Indices are on the axes of each space group's standard setting. Each crystal was relaxed beforehand in r²SCAN+rVV10 in VASP. The learned potential PET-MAD ranked its faces and endings, and with D3 chose the arrangement, and but for magnetic metals and some other magnets set the film's thinning and inner displacements and each slab's far face, which DFT holds as they are. r²SCAN+rVV10 in our DFT code (PAW, 480 eV, dipole correction) relaxed up to 6 Å on each side of the interface, and the same atoms of each slab alone, for up to three pairs of endings. The values are those of the pair with the highest work of separation less the cost of its two cuts, which is the potential's less what the bare slabs gain in DFT.", "check_against_measurements": {"summary": "The works were compared with published values for 30 pairs. The 6 pairs of solid elements, whose values rest on estimated surface energies, were 0.27 J/m² off (root mean square), but the 24 of a metal on a carbide, nitride or boride, mostly measured as liquid drops and then raised by 28% (the median by which the solid metals' calculated surface energies exceed their liquids' measured surface tensions), were 1.3 J/m² too high on average, and their differences hardly beat predicting none (1.15 against 1.26 J/m²). The work functions of 41 faces, nearly all of elements, were 0.31 eV off, and 0.11 eV too low on average. Works between other compounds, and the distance, are unchecked. About a fifth of the library was added after this comparison: most of its magnets, ordered alloys and semimetals, every crystal of over 24 atoms, and those with Pr, Nd or a noble gas.", "properties": {"work of separation": {"bar": "missed, with an error in a change of 1.18 J/m², against a bar of 0.45 and 1.44 for predicting no change", "least_change_taken_as_resolved": "1.45 J/m²"}, "contact potential": {"bar": "missed, with an error in a change of 0.41 eV, against a bar of 0.30 and 0.82 for predicting no change", "least_change_taken_as_resolved": "0.45 eV"}}}, "warnings": ["The 4f electrons of Pr are held in the core, as for a trivalent atom, by pslibrary's PAW files with an added f projector that was set by agreement with VASP.", "Nothing tests how far the two crystals would react in time, or whether this interface could be grown. Other faces, endings or oxygen contents can give very different values."], "substrate": {"formula": "PrB6", "space_group": "Pm-3m", "lattice_lengths_A": [4.135, 4.135, 4.135], "face": "(111)", "cells_in_the_ending": 1, "outer_planes_before_relaxing": "B₃, Pr at 0.5 Å, B₃ at 1.0 Å, B₃ at 2.4 Å", "on_the_relaxed_bare_face": "each element's outermost atom lies at a depth of 0.0 Å for B and 0.5 Å for Pr", "bare_work_function_eV": 4.04}, "film": {"formula": "Mo", "space_group": "Im-3m", "lattice_lengths_A": [3.149, 3.149, 3.149], "face": "(111)", "cells_in_the_ending": 1, "outer_planes_before_relaxing": "Mo, Mo at 0.9 Å, Mo at 1.8 Å, Mo at 2.7 Å", "note": "The lattice lengths are the unstrained crystal's, and the bare levels the strained film's.", "bare_work_function_eV": 3.99}, "fit": "7 cells of Mo(111) on 4 of PrB₆(111), with [3-1-2] along [10-1], in 118.5 Å² and 231 atoms; the film is strained by −0.7% and −0.7% in the plane and +0.6% along its normal", "values": {"work_of_separation_J_per_m2": 2.92, "shortest_distance_across_A": 2.04, "contact_potential_eV": -0.05}, "standard_errors": {}, "definitions": {"work_of_separation_J_per_m2": "The energy to part the interface into two relaxed slabs, with the film still strained.", "shortest_distance_across_A": "The shortest distance between an atom of the substrate and one of the film.", "contact_potential_eV": "The film's work function less the substrate's, on the bare faces that join."}, "search": ["the learned potential PET-MAD, with D3's dispersion, relaxed 32 placings, and has a work of separation of 3.08 J/m² for this one", "PrB₆ ends, before relaxing and in one cell of its face, in B₃, Pr at 0.5 Å, B₃ at 1.0 Å, B₃ at 2.4 Å", "the potential has no spin, and was given La in place of Pr"], "other_endings": [], "bonding": "shortest distance across 2.04 Å (Mo–B, the film's atom first); contacts within 1.17 times their covalent radii and 0.7 Å of both atoms' shortest: Mo–B 30.4 per nm² at 2.04–2.78 Å, Mo–Pr 3.4 per nm² at 2.85–3.07 Å", "structure": {"cell_A": [[11.696, 0.0, 0.0], [-5.848, 10.129, 0.0], [0.0, 0.0, 35.84]], "symbols": "B B B Pr B B B B B B Pr B B B B B B Pr B B B B B B Pr B B B B B B Pr B B B B B B Pr B B B B B B Pr B B B B B B Pr B B B B B B Pr B B B B B B Pr B B B B B B Pr B B B B B B Pr B B B B B B Pr B B B B B B Pr B B B B B B Pr B B B B B B Pr B B B B B B Pr B B B B B B Pr B B B B B B Pr B B B B B B Pr B B B Mo Mo Mo Mo Mo Mo Mo Mo Mo Mo Mo Mo Mo Mo Mo Mo Mo Mo Mo Mo Mo Mo Mo Mo Mo Mo Mo Mo Mo Mo Mo Mo Mo Mo Mo Mo Mo Mo Mo Mo Mo Mo Mo Mo Mo Mo Mo Mo Mo Mo Mo Mo Mo Mo Mo Mo Mo Mo Mo Mo Mo Mo Mo Mo Mo Mo Mo Mo Mo Mo Mo Mo Mo Mo Mo Mo Mo Mo Mo Mo Mo Mo Mo Mo Mo Mo Mo Mo Mo Mo Mo", "substrate_atoms": 140, "positions_from_the_learned_potential_A": [[5.04, 0.46, 6.73], [2.93, 4.14, 6.72], [0.81, 0.46, 6.72], [-0.01, 3.38, 7.13], [3.78, 1.19, 7.46], [2.92, 2.68, 7.46], [2.06, 1.19, 7.46], [2.06, 2.19, 8.94], [2.92, 0.69, 8.94], [3.79, 2.19, 8.94], [5.85, 10.12, 9.5], [0.88, 2.87, 9.92], [-0.0, 4.39, 9.92], [-0.88, 2.87, 9.92], [-0.87, 3.88, 11.36], [0.0, 2.37, 11.36], [0.87, 3.88, 11.36], [2.92, 1.69, 11.87], [-2.03, 4.56, 12.35], [-0.01, 1.03, 12.35], [2.03, 4.55, 12.35], [4.93, 0.47, 13.8], [2.93, 4.02, 13.76], [0.83, 0.53, 13.82], [0.0, 3.37, 14.46], [3.72, 1.14, 14.8], [2.91, 2.68, 14.77], [1.98, 1.22, 14.84], [2.09, 2.37, 16.33], [2.81, 0.78, 16.35], [3.9, 2.19, 16.17], [5.59, 9.87, 16.51], [1.03, 3.24, 17.47], [-0.4, 4.35, 17.47], [-0.64, 2.55, 17.47], [2.12, 5.53, 6.73], [0.0, 9.2, 6.72], [-2.12, 5.53, 6.72], [-2.93, 8.44, 7.13], [0.86, 6.26, 7.46], [0.0, 7.74, 7.46], [-0.86, 6.26, 7.46], [-0.87, 7.26, 8.94], [-0.0, 5.75, 8.94], [0.87, 7.25, 8.94], [8.77, 5.06, 9.5], [-2.05, 7.94, 9.92], [-2.93, 9.46, 9.92], [-3.8, 7.94, 9.92], [-3.8, 8.95, 11.36], [-2.92, 7.43, 11.36], [-2.05, 8.95, 11.36], [0.0, 6.75, 11.87], [-4.98, 9.65, 12.35], [-2.91, 6.08, 12.33], [-0.87, 9.61, 12.36], [2.05, 5.52, 13.82], [0.05, 9.1, 13.8], [-2.02, 5.6, 13.76], [-2.98, 8.5, 14.21], [0.87, 6.18, 14.84], [0.08, 7.72, 14.8], [-0.86, 6.25, 14.77], [-0.93, 7.35, 16.17], [-0.17, 5.7, 16.33], [0.84, 7.11, 16.35], [-3.02, 5.42, 16.51], [-2.26, 8.17, 16.72], [-3.11, 9.56, 17.39], [-3.89, 7.98, 17.22], [10.89, 0.46, 6.73], [8.77, 4.14, 6.72], [6.66, 0.46, 6.72], [5.84, 3.38, 7.13], [9.63, 1.19, 7.46], [8.77, 2.68, 7.46], [7.91, 1.19, 7.46], [7.9, 2.19, 8.94], [8.77, 0.69, 8.94], [9.64, 2.19, 8.94], [0.0, 10.12, 9.5], [6.72, 2.87, 9.92], [5.84, 4.39, 9.92], [4.97, 2.87, 9.92], [4.97, 3.88, 11.36], [5.85, 2.37, 11.36], [6.72, 3.88, 11.36], [8.77, 1.69, 11.87], [3.79, 4.54, 12.33], [5.83, 1.02, 12.36], [7.92, 4.55, 12.35], [10.78, 0.52, 13.76], [8.81, 4.09, 13.82], [6.71, 0.56, 13.8], [5.93, 3.39, 14.22], [9.64, 1.21, 14.77], [8.83, 2.74, 14.85], [7.89, 1.28, 14.8], [8.04, 2.24, 16.35], [8.72, 0.59, 16.17], [9.77, 2.07, 16.34], [-0.0, 10.13, 16.5], [6.9, 2.98, 17.39], [5.92, 4.44, 17.22], [5.27, 2.93, 16.73], [7.97, 5.53, 6.73], [5.85, 9.2, 6.72], [3.73, 5.53, 6.72], [2.92, 8.44, 7.13], [6.71, 6.26, 7.46], [5.85, 7.74, 7.46], [4.99, 6.26, 7.46], [4.98, 7.26, 8.94], [5.85, 5.75, 8.94], [6.71, 7.25, 8.94], [2.93, 5.06, 9.5], [3.8, 7.94, 9.92], [2.92, 9.46, 9.92], [2.04, 7.94, 9.92], [2.05, 8.95, 11.36], [2.92, 7.43, 11.36], [3.8, 8.95, 11.36], [5.85, 6.75, 11.87], [0.89, 9.64, 12.36], [2.9, 6.06, 12.35], [4.96, 9.64, 12.33], [7.91, 5.59, 13.75], [5.82, 9.13, 13.75], [3.81, 5.54, 13.74], [2.91, 8.35, 14.22], [6.73, 6.27, 14.69], [5.82, 7.76, 14.69], [4.99, 6.23, 14.69], [4.94, 7.23, 16.12], [5.89, 5.73, 16.12], [6.71, 7.3, 16.12], [3.27, 4.97, 16.51], [3.8, 7.84, 17.22], [2.82, 9.16, 16.72], [2.04, 7.73, 17.39], [9.19, 3.86, 29.12], [7.52, 1.93, 28.4], [10.02, 1.45, 27.66], [9.19, 3.86, 26.66], [7.51, 1.93, 25.76], [10.02, 1.45, 24.86], [9.18, 3.86, 23.9], [7.52, 1.93, 22.98], [10.05, 1.44, 22.07], [9.15, 3.81, 21.15], [7.5, 1.9, 20.28], [10.16, 1.4, 19.42], [9.21, 3.48, 18.43], [5.01, 2.41, 29.12], [3.34, 0.48, 28.4], [5.85, 0.0, 27.66], [5.01, 2.41, 26.66], [3.34, 0.48, 25.76], [5.84, 0.0, 24.86], [5.01, 2.41, 23.9], [3.34, 0.49, 22.98], [-0.0, 10.13, 22.09], [5.0, 2.45, 21.24], [3.37, 0.48, 20.27], [-0.0, 10.13, 19.52], [4.96, 2.5, 18.71], [2.51, 9.65, 29.12], [0.83, 7.72, 28.4], [3.34, 7.24, 27.66], [2.5, 9.65, 26.66], [0.83, 7.72, 25.76], [3.34, 7.24, 24.86], [2.5, 9.65, 23.9], [0.83, 7.71, 22.98], [3.34, 7.23, 22.09], [2.54, 9.64, 21.24], [0.82, 7.75, 20.28], [3.34, 7.22, 19.37], [2.61, 9.64, 18.71], [0.83, 0.97, 29.12], [5.01, 9.17, 28.4], [-4.18, 8.68, 27.66], [0.83, 0.97, 26.66], [5.01, 9.17, 25.76], [-4.18, 8.68, 24.86], [0.83, 0.96, 23.9], [5.04, 9.16, 22.97], [-4.18, 8.68, 22.09], [0.89, 0.96, 21.15], [5.07, 9.13, 20.23], [-4.19, 8.69, 19.37], [1.15, 1.18, 18.43], [-1.67, 8.2, 29.12], [-3.34, 6.27, 28.4], [-0.84, 5.79, 27.66], [-1.67, 8.2, 26.66], [-3.35, 6.27, 25.76], [-0.84, 5.79, 24.86], [-1.68, 8.2, 23.9], [-3.36, 6.25, 22.97], [-0.86, 5.77, 22.07], [-1.7, 8.17, 21.24], [-3.41, 6.23, 20.23], [-0.95, 5.69, 19.42], [-1.73, 8.12, 18.71], [1.67, 5.31, 29.12], [-0.0, 3.38, 28.4], [2.5, 2.9, 27.66], [1.67, 5.31, 26.66], [-0.0, 3.38, 25.76], [2.5, 2.89, 24.86], [1.67, 5.31, 23.9], [-0.0, 3.38, 22.94], [2.5, 2.92, 22.07], [1.64, 5.36, 21.15], [-0.0, 3.37, 20.23], [2.47, 3.04, 19.42], [1.33, 5.47, 18.44], [5.85, 6.75, 29.12], [4.17, 4.82, 28.4], [6.68, 4.34, 27.66], [5.85, 6.75, 26.66], [4.17, 4.82, 25.76], [6.68, 4.34, 24.86], [5.84, 6.75, 23.9], [4.16, 4.85, 22.97], [6.68, 4.34, 22.09], [5.85, 6.75, 21.12], [4.17, 4.89, 20.23], [6.69, 4.35, 19.37], [5.85, 6.75, 18.24]], "relaxed_positions_A": [[5.04, 0.46, 6.73], [2.93, 4.14, 6.72], [0.81, 0.46, 6.72], [-0.01, 3.38, 7.13], [3.78, 1.19, 7.46], [2.92, 2.68, 7.46], [2.06, 1.19, 7.46], [2.06, 2.19, 8.94], [2.92, 0.69, 8.94], [3.79, 2.19, 8.94], [5.85, 10.12, 9.5], [0.88, 2.87, 9.92], [-0.0, 4.39, 9.92], [-0.88, 2.87, 9.92], [-0.87, 3.88, 11.36], [0.0, 2.37, 11.36], [0.87, 3.88, 11.36], [2.92, 1.69, 11.87], [-2.03, 4.55, 12.33], [-0.0, 1.03, 12.33], [2.04, 4.55, 12.33], [4.93, 0.47, 13.78], [2.95, 4.02, 13.74], [0.84, 0.53, 13.8], [0.0, 3.38, 14.39], [3.73, 1.12, 14.76], [2.93, 2.69, 14.74], [1.99, 1.22, 14.81], [2.08, 2.34, 16.27], [2.83, 0.76, 16.32], [3.89, 2.18, 16.14], [5.59, 9.86, 16.49], [1.01, 3.18, 17.38], [-0.34, 4.34, 17.37], [-0.67, 2.59, 17.38], [2.12, 5.53, 6.73], [0.0, 9.2, 6.72], [-2.12, 5.53, 6.72], [-2.93, 8.44, 7.13], [0.86, 6.26, 7.46], [0.0, 7.74, 7.46], [-0.86, 6.26, 7.46], [-0.87, 7.26, 8.94], [-0.0, 5.75, 8.94], [0.87, 7.25, 8.94], [8.77, 5.06, 9.5], [-2.05, 7.94, 9.92], [-2.93, 9.46, 9.92], [-3.8, 7.94, 9.92], [-3.8, 8.95, 11.36], [-2.92, 7.43, 11.36], [-2.05, 8.95, 11.36], [0.0, 6.75, 11.87], [-4.97, 9.65, 12.33], [-2.91, 6.07, 12.31], [-0.87, 9.61, 12.34], [2.05, 5.53, 13.79], [0.05, 9.1, 13.78], [-2.03, 5.6, 13.74], [-3.02, 8.46, 14.22], [0.88, 6.17, 14.81], [0.09, 7.73, 14.76], [-0.87, 6.25, 14.74], [-0.9, 7.33, 16.14], [-0.14, 5.68, 16.27], [0.86, 7.12, 16.32], [-3.03, 5.43, 16.48], [-2.22, 8.15, 16.71], [-3.11, 9.55, 17.33], [-3.86, 8.0, 17.15], [10.89, 0.46, 6.73], [8.77, 4.14, 6.72], [6.66, 0.46, 6.72], [5.84, 3.38, 7.13], [9.63, 1.19, 7.46], [8.77, 2.68, 7.46], [7.91, 1.19, 7.46], [7.9, 2.19, 8.94], [8.77, 0.69, 8.94], [9.64, 2.19, 8.94], [0.0, 10.12, 9.5], [6.72, 2.87, 9.92], [5.84, 4.39, 9.92], [4.97, 2.87, 9.92], [4.97, 3.88, 11.36], [5.85, 2.37, 11.36], [6.72, 3.88, 11.36], [8.77, 1.69, 11.87], [3.79, 4.55, 12.31], [5.83, 1.02, 12.34], [7.91, 4.54, 12.32], [10.78, 0.5, 13.74], [8.81, 4.07, 13.8], [6.72, 0.56, 13.78], [5.93, 3.46, 14.21], [9.64, 1.19, 14.74], [8.83, 2.74, 14.81], [7.88, 1.27, 14.77], [8.02, 2.24, 16.33], [8.72, 0.61, 16.14], [9.77, 2.1, 16.28], [-0.01, 10.12, 16.46], [6.91, 2.99, 17.35], [5.93, 4.41, 17.16], [5.27, 2.91, 16.71], [7.97, 5.53, 6.73], [5.85, 9.2, 6.72], [3.73, 5.53, 6.72], [2.92, 8.44, 7.13], [6.71, 6.26, 7.46], [5.85, 7.74, 7.46], [4.99, 6.26, 7.46], [4.98, 7.26, 8.94], [5.85, 5.75, 8.94], [6.71, 7.25, 8.94], [2.93, 5.06, 9.5], [3.8, 7.94, 9.92], [2.92, 9.46, 9.92], [2.04, 7.94, 9.92], [2.05, 8.95, 11.36], [2.92, 7.43, 11.36], [3.8, 8.95, 11.36], [5.85, 6.75, 11.87], [0.89, 9.63, 12.34], [2.9, 6.07, 12.32], [4.97, 9.64, 12.31], [7.91, 5.59, 13.73], [5.82, 9.12, 13.73], [3.81, 5.55, 13.73], [2.94, 8.33, 14.22], [6.74, 6.27, 14.66], [5.82, 7.76, 14.66], [4.99, 6.23, 14.66], [4.94, 7.23, 16.11], [5.89, 5.73, 16.11], [6.72, 7.3, 16.11], [3.29, 4.98, 16.48], [3.78, 7.85, 17.16], [2.81, 9.18, 16.71], [2.06, 7.71, 17.33], [9.18, 3.86, 29.15], [7.51, 1.93, 28.43], [10.02, 1.44, 27.69], [9.18, 3.85, 26.69], [7.51, 1.93, 25.79], [10.02, 1.44, 24.9], [9.18, 3.85, 23.94], [7.51, 1.93, 23.03], [10.02, 1.43, 22.13], [9.14, 3.82, 21.22], [7.49, 1.9, 20.32], [10.15, 1.45, 19.45], [9.27, 3.53, 18.52], [5.01, 2.41, 29.15], [3.33, 0.48, 28.43], [5.84, -0.0, 27.69], [5.01, 2.41, 26.69], [3.33, 0.48, 25.79], [5.84, -0.0, 24.9], [5.0, 2.41, 23.94], [3.33, 0.49, 23.03], [-0.01, 10.13, 22.13], [4.99, 2.45, 21.25], [3.36, 0.48, 20.33], [-0.01, 10.13, 19.53], [4.96, 2.51, 18.69], [2.5, 9.64, 29.15], [0.83, 7.71, 28.43], [3.33, 7.23, 27.69], [2.5, 9.64, 26.69], [0.83, 7.71, 25.79], [3.33, 7.23, 24.9], [2.5, 9.64, 23.94], [0.82, 7.72, 23.03], [3.34, 7.24, 22.14], [2.53, 9.64, 21.26], [0.81, 7.74, 20.33], [3.35, 7.23, 19.35], [2.61, 9.63, 18.69], [0.83, 0.96, 29.15], [5.0, 9.16, 28.43], [-4.18, 8.68, 27.69], [0.83, 0.96, 26.69], [5.0, 9.16, 25.79], [-4.19, 8.68, 24.9], [0.82, 0.96, 23.94], [5.02, 9.16, 23.03], [-4.19, 8.67, 22.14], [0.87, 0.95, 21.22], [5.06, 9.13, 20.27], [-4.2, 8.68, 19.35], [1.03, 1.2, 18.58], [-1.68, 8.2, 29.15], [-3.35, 6.27, 28.43], [-0.84, 5.78, 27.69], [-1.68, 8.2, 26.69], [-3.35, 6.27, 25.79], [-0.84, 5.78, 24.9], [-1.68, 8.19, 23.94], [-3.36, 6.25, 23.03], [-0.87, 5.79, 22.13], [-1.71, 8.17, 21.26], [-3.4, 6.24, 20.27], [-0.92, 5.66, 19.44], [-1.74, 8.11, 18.7], [1.66, 5.3, 29.15], [-0.01, 3.37, 28.43], [2.5, 2.89, 27.69], [1.66, 5.3, 26.69], [-0.01, 3.37, 25.79], [2.5, 2.89, 24.9], [1.66, 5.3, 23.94], [-0.01, 3.38, 23.04], [2.5, 2.91, 22.13], [1.65, 5.36, 21.21], [-0.01, 3.38, 20.39], [2.43, 3.03, 19.43], [1.34, 5.39, 18.53], [5.84, 6.75, 29.15], [4.17, 4.82, 28.43], [6.68, 4.34, 27.69], [5.84, 6.75, 26.69], [4.17, 4.82, 25.79], [6.67, 4.34, 24.9], [5.84, 6.75, 23.94], [4.16, 4.85, 23.02], [6.66, 4.35, 22.14], [5.84, 6.75, 21.19], [4.17, 4.88, 20.27], [6.68, 4.35, 19.36], [5.85, 6.75, 18.26]], "largest_force_eV_per_A": 0.075}, "run_times": ["structure search with the learned potential PET-MAD and D3 (231 atoms): 393 s on 16 vCPUs (Intel Xeon).", "r²SCAN+rVV10 relaxation of a slab in our DFT code, 3 runs (91 to 231 atoms): 130 to 728 s each on 16 vCPUs (AMD EPYC, Intel Xeon).", "r²SCAN+rVV10 single point of a slab in our DFT code (231 atoms): 452 s on 60 vCPUs (Intel Xeon).", "r²SCAN+rVV10 single point of a slab in our DFT code, 2 runs (91 to 140 atoms): 76 to 214 s each on 16 vCPUs (Intel Xeon)."]}